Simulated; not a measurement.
{"formula": "TiSn2O4", "space_group": "P4_2/mbc", "property": "point defect", "of": {"defect": "Cl on O's site", "site": ["O", "8h", 0.0979, 0.6191, 0]}, "method": {"name": "HSE06 supercell at one k-point, with the atoms held where r²SCAN left them after a search in PBEsol, and corrected for its size", "program": "VASP 6.6.1, with our DFT code for the band gap and the permittivities, and pydefect 0.10.1 for the correction", "known_error": "Twenty donors' levels were 0.13 eV from measured ones on average, but the eight deeper than 0.1 eV were 0.3 off and the worst 1.2."}, "notes": ["VASP then ran HSE06 on three of the defect's structures and on the perfect cell, with the atoms held. Those are the states that were stable in r²SCAN or might become so, and the hybrid hasn't tested any other charge. The valence-band top is the perfect cell's highest level, moved by r²SCAN's step from its k-point to the true top, and the gap of 2.0 eV is HSE06's by our DFT code. These values leave out spin–orbit coupling, which hardly changes the ground state's gap.", "Only the nearest neighbours are listed, so longer bonds may be left out.", "The remaining notes are on the crystal's structure and ground state.", "The gap in r²SCAN is typically 20 to 30% too narrow, by our tests."], "caution": "Some of these results are doubtful; see the notes after them.", "structure": {"cell": {"a": 8.535, "c": 5.922}, "sites": [["Ti", "4d", 0, 0.5, 0.25], ["Sn", "8h", 0.148, 0.1633, 0], ["O", "8g", 0.3366, 0.8366, 0.25], ["O", "8h", 0.0979, 0.6191, 0]], "relaxed_in": "r²SCAN", "starting_structure": "a calculated one from the Materials Project"}, "values": {"host_band_gap_eV": 1.96, "stable_charges": [1, 0], "transition_levels": [{"charges": "+1/0", "above_valence_band_eV": 1.41, "below_conduction_band_eV": 0.54}]}, "ground_state": {"method": "r²SCAN", "program": "our DFT code", "energy_above_hull_meV_per_atom": 23, "magnetic_order": "none"}, "notes_on_the_results": {"notes": ["Charges from +1 to −1 were calculated, in a supercell of 56 atoms whose images lie 10.4 Å apart. There, at one mean-value k-point, away from Γ, VASP relaxed nine defect structures with PBEsol, and then, with r²SCAN, the best at each charge that the defect held. A relaxation stops, often at its first step in the second functional, once it is predicted to gain under 4 meV more in the first or 8 meV in the second, and that gain is counted. One that runs out of steps may have up to 50 meV left. The size correction (after Kumagai and Oba) uses a static permittivity of 22 to over 200 by axis. Of two sites it is on the one that is lowest at a charge of +1, by 0.10 eV in PBEsol. Its other charges were started only there, and on another site its levels may differ.", "As the Fermi level rises through the gap, the defect's charge goes from +1 to 0. (+1/0) lies 1.41 eV above the valence-band top and 0.54 eV below the conduction-band bottom. No negative state was found to be stable in the gap.", "Counting from the valence-band top, the study from r²SCAN's energies, in the same gap, has (+1/0) at 1.41 eV.", "At a charge of +1, it has 2 Ti at 2.51 Å, 2 Sn at 2.69 to 2.90 Å and 7 O at 2.90 to 3.04 Å, where O had 2 Ti at 1.98 Å, 2 Sn at 2.20 to 2.80 Å and 7 O at 2.63 to 3.13 Å, and lies 0.4 Å off the site, and one Sn atom has moved 0.8 Å away from the defect's site. At a charge of 0, with one unpaired electron and 85% of the atoms' spin on two Ti, it has 2 Ti at 2.53 Å, 2 Sn at 2.67 to 2.88 Å and 7 O at 2.90 to 3.01 Å, where O had 2 Ti at 1.98 Å, 2 Sn at 2.20 to 2.80 Å and 7 O at 2.63 to 3.13 Å, and lies 0.4 Å off the site, and one Sn atom has moved 0.7 Å away from the defect's site.", "At a charge of −1 the extra electrons spread widely from each of the search's usual starting structures that settled in PBEsol, whose conduction band lies too low. A DX centre isn't ruled out."]}, "run_times": {"this_property": ["Our DFT code, r²SCAN single point (28 atoms, 24 k-points): 16 s on 4 vCPUs (Intel Xeon 6975P-C).", "Our DFT code, HSE06 single point with band energies (28 atoms, 54 k-points, bands at 1 k-point): 4.2 min on 16 vCPUs (AMD EPYC).", "Our DFT code, r²SCAN single point with band energies (28 atoms, 54 k-points, bands at 4 k-points): 20 s on 4 vCPUs (AMD EPYC).", "Our DFT code, r²SCAN DFPT Γ-point phonons, permittivity and Born charges with their ground state (28 atoms, 54 k-points, further k-points of its own for the field's response): 3.7 min on 16 vCPUs (AMD EPYC).", "Our DFT code, r²SCAN DFPT Γ-point phonons with their ground state (28 atoms, 192 k-points): 12 min on 16 vCPUs (Intel Xeon).", "pydefect, finite-size charge corrections, 14 runs: 2 to 3 s each on 4 vCPUs (AMD EPYC), summing to 40 s.", "Its runs, timed or not, include those on the perfect crystal, and the semilocal search for the defect's structures."]}}